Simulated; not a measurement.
{"material": "amorphous SiO₂/largely crystalline HfO₂ with an oxide layer of 75% Sr and 25% La", "family": "dipole layers between amorphous silica and largely crystalline hafnia", "design": {"dopant": "La", "codopant": "Sr", "share": 75}, "added_cations_1e14_per_cm2": {"La": 1.81, "Sr": 5.44}, "method": "Learned potentials made this structure. NEP89 quenched the two films, and PET-MAD relaxed them, and then, with every mass set to 25 u, melted the middle of the stack at 5000 K, held it at 3200 K for 4.5 ps, cooled it to 1400 K in 9 ps and then to 100 K, and relaxed it. r²SCAN at 500 eV (PAW, Γ point, dipole correction) then relaxed it for up to 12 steps, towards 0.12 eV/Å. Atoms tagged 0 stayed where the potentials put them, and those tagged 2 moved as one body. The undoped stacks' and crystalline oxides' values were calculated beforehand in the DFT code, with the same PAW files. A threshold shift is the vacuum step of a blank, which is the same stack with a layer of HfO₂, less this stack's.", "check_against_measurements": "This method missed its check: for six elements, differences between mean shifts were 0.32 V off, where 0.25 was allowed and predicting no change gives 0.44. That supports a large change's direction, and not its size. The other quantities are unchecked. Measured with Sr alone, in other stacks: the most negative of five caps of unknown dose (Kirsch et al., Applied Physics Letters, 2008), whose shifts were 0.25 to 0.6 V in size (Sivasubramani et al., VLSI Symposium 2007).", "limits": "There is no silicon channel, gate metal or fixed charge, and the layer was put at the interface by hand. The potentials have no explicit long-range electrostatics. PET-MAD's energies favour large dipoles more than r²SCAN's do, so it probably exaggerates differences between layers. The slab's free faces can set its gap. The melt's height is fixed by an assumed volume for each oxide, which the added thickness mostly repeats.", "note": "This is one small glass. Its step scatters from glass to glass by 0.6 to 1.2 V, depending on the layer, so only the mean of many is a prediction. A state's shares are as the DFT code divides it among the atoms, and another division would give other shares.", "zero_of_the_shifts": "The blank only adds HfO₂ to HfO₂, which should shift nothing, yet its vacuum step lies 0.26 ± 0.05 V from that of the stack with no layer, for an unknown cause. So the zero of these shifts is unsure by about that much, and those from the blank were mostly more negative than the measured ones.", "threshold_shift_of_all_cells_V": {"mean": -1.017, "standard_error": 0.077, "cells": 128, "mean_from_the_stack_with_no_layer": -0.752}, "r2SCAN": {"vacuum_step_hafnia_less_silica_eV": 0.077, "slab_gap_eV": 3.761, "highest_filled_state_shares": {"O": 0.94, "Si": 0.05, "Hf": 0.0, "Sr": 0.01, "La": 0.0}, "lowest_empty_state_shares": {"O": 0.67, "Si": 0.21, "Hf": 0.01, "Sr": 0.08, "La": 0.03}, "threshold_shift_V": -1.104, "largest_force_left_eV_per_angstrom": 0.089, "dopants": {"La": {"effective_coordination_number": 4.4, "oxygen_bond_angstrom": 2.338, "share_of_its_oxygens_on_Si": 0.5, "share_of_its_oxygens_on_Hf": 0.6}, "Sr": {"effective_coordination_number": 4.79, "oxygen_bond_angstrom": 2.514, "share_of_its_oxygens_on_Si": 0.73, "share_of_its_oxygens_on_Hf": 0.35}}, "Si_O_Si_bridges": 41, "oxygens_on_one_Si": 14, "O_O_bonds": 0}, "structure_from_the_learned_potentials": {"cell_angstrom": [10.5, 10.5, 29.0], "elements": "O Si O Si O O O O O O Si O Si O O O O Si O Si O O O Si O O Si O O O O Si Si Si O O Si O Si O O O O O O O Si Si Si O Si O Si Si O Si O O O O Si O Si Si O O O O O O Si O O Hf O O O O O O O Hf O O Hf O O Hf Hf Hf Hf O O O O O Hf O O O O O Hf O Hf Hf Hf O Hf O Hf Hf O O O Hf O Hf Hf O O O O Hf O O O O O O Hf O O Hf O O Hf O O Hf Hf O O O Sr O La Sr O Sr O O O O La Sr Sr O O Sr O", "tags": "10001100010110110101101110011001111100011100111000100111100001000000010011211212221112221112221121211221212112211211211221221222211222112112221111111111111111111", "positions_angstrom": [[2.886, 3.927, 11.933], [8.499, 0.38, 6.386], [6.005, 5.307, 7.978], [9.253, 5.872, 6.921], [7.505, 1.67, 12.572], [6.866, 3.971, 9.937], [2.183, 1.842, 8.167], [8.112, 10.235, 7.829], [0.698, 2.908, 6.246], [5.799, 7.938, 11.866], [9.8, 2.844, 7.093], [10.168, 7.672, 17.868], [1.014, 1.812, 9.258], [5.594, 0.103, 7.36], [0.313, 3.81, 12.796], [9.811, 0.652, 12.017], [1.512, 9.627, 7.835], [6.998, 8.534, 10.939], [10.091, 1.973, 8.43], [9.411, 6.936, 9.791], [4.348, 4.073, 9.86], [7.318, 10.379, 5.374], [6.778, 1.073, 9.559], [4.497, 4.055, 11.535], [5.51, 1.13, 14.329], [7.854, 5.862, 6.089], [1.434, 7.113, 6.072], [1.423, 9.399, 12.068], [2.601, 8.21, 9.833], [1.994, 0.681, 5.806], [9.397, 4.352, 7.46], [1.391, 8.132, 11.017], [0.872, 0.366, 11.728], [1.477, 3.113, 12.035], [0.017, 8.142, 10.12], [8.113, 7.372, 10.68], [5.011, 2.874, 6.171], [5.503, 6.865, 5.871], [4.252, 7.87, 5.879], [6.448, 9.019, 9.498], [1.565, 6.807, 11.85], [1.021, 0.471, 10.116], [9.069, 6.907, 8.184], [4.816, 9.271, 5.163], [10.015, 5.56, 10.299], [4.96, 5.494, 12.082], [8.398, 0.328, 12.782], [2.5, 8.381, 8.227], [2.096, 2.129, 6.562], [8.59, 2.023, 6.364], [5.752, 6.671, 12.905], [5.71, 4.23, 5.59], [5.738, 3.947, 8.854], [9.99, 8.159, 16.269], [8.636, 0.108, 14.334], [6.251, 2.286, 13.496], [1.093, 3.019, 10.35], [1.685, 7.072, 7.691], [0.053, 6.23, 5.953], [9.991, 10.393, 6.08], [1.025, 9.971, 6.305], [5.248, 2.882, 12.32], [6.66, 10.376, 8.541], [6.28, 5.552, 6.377], [3.852, 8.416, 7.345], [5.303, 1.534, 5.289], [3.381, 3.003, 6.137], [5.571, 2.79, 7.716], [1.128, 8.597, 5.477], [1.736, 1.533, 12.453], [5.718, 0.02, 5.736], [2.946, 6.941, 5.386], [9.351, 2.387, 17.931], [7.961, 9.188, 18.412], [6.354, 9.112, 22.017], [3.05, 2.64, 18.11], [1.096, 7.752, 19.937], [6.352, 3.866, 22.019], [10.276, 7.119, 15.116], [8.104, 3.54, 23.83], [8.104, 8.791, 23.83], [4.602, 4.98, 22.312], [1.08, 2.646, 16.368], [1.087, 10.488, 20.173], [9.778, 1.294, 19.723], [9.853, 9.114, 22.014], [1.11, 1.097, 23.777], [8.102, 10.228, 22.304], [1.171, 3.737, 18.051], [2.881, 1.36, 19.711], [8.085, 3.856, 18.673], [9.856, 1.139, 21.823], [4.604, 1.097, 23.776], [2.85, 3.867, 22.019], [4.631, 4.003, 16.362], [9.837, 10.348, 18.259], [4.604, 10.227, 22.305], [4.591, 10.471, 20.075], [1.101, 3.537, 23.837], [6.295, 7.978, 18.002], [4.37, 9.458, 16.275], [6.353, 6.39, 21.828], [2.852, 7.643, 23.409], [8.179, 7.688, 19.73], [2.852, 2.39, 23.404], [4.614, 3.933, 18.407], [9.853, 2.393, 23.405], [1.004, 2.461, 19.602], [1.168, 9.195, 18.509], [1.098, 8.79, 23.831], [1.103, 4.978, 22.312], [9.954, 6.435, 19.654], [2.768, 0.01, 18.196], [2.855, 1.144, 21.817], [8.068, 10.452, 20.135], [2.812, 6.549, 19.647], [4.599, 3.538, 23.833], [6.326, 6.641, 19.637], [4.562, 9.21, 18.272], [9.856, 3.862, 22.018], [8.096, 1.1, 23.774], [1.099, 5.234, 20.179], [1.109, 6.35, 23.781], [1.102, 10.23, 22.304], [6.382, 10.493, 18.143], [2.858, 6.393, 21.825], [2.851, 9.118, 22.022], [9.852, 6.389, 21.827], [8.105, 6.349, 23.783], [6.528, 5.267, 18.104], [6.311, 1.35, 19.713], [6.351, 1.14, 21.818], [4.604, 8.787, 23.83], [6.354, 7.641, 23.409], [8.506, 8.887, 16.396], [8.097, 2.498, 20.143], [9.853, 7.646, 23.406], [4.635, 5.239, 20.062], [4.561, 7.721, 19.797], [6.351, 2.392, 23.402], [8.105, 4.979, 22.31], [4.603, 6.347, 23.787], [2.724, 5.155, 18.146], [4.619, 2.499, 19.988], [1.936, 5.377, 9.915], [6.395, 2.76, 18.197], [6.274, 5.237, 15.577], [3.671, 1.662, 15.929], [9.867, 4.936, 18.196], [8.4, 2.482, 10.398], [7.699, 9.605, 11.982], [2.781, 7.933, 17.993], [7.209, 6.255, 13.461], [8.135, 5.229, 20.188], [9.977, 1.063, 16.11], [9.742, 5.96, 12.931], [2.777, 7.821, 15.458], [4.922, 7.054, 14.279], [0.714, 9.333, 16.283], [6.368, 9.392, 14.967], [6.886, 3.437, 14.424]]}, "structure_after_r2SCAN": {"cell_angstrom": [10.5, 10.5, 29.0], "elements": "O Si O Si O O O O O O Si O Si O O O O Si O Si O O O Si O O Si O O O O Si Si Si O O Si O Si O O O O O O O Si Si Si O Si O Si Si O Si O O O O Si O Si Si O O O O O O Si O O Hf O O O O O O O Hf O O Hf O O Hf Hf Hf Hf O O O O O Hf O O O O O Hf O Hf Hf Hf O Hf O Hf Hf O O O Hf O Hf Hf O O O O Hf O O O O O O Hf O O Hf O O Hf O O Hf Hf O O O Sr O La Sr O Sr O O O O La Sr Sr O O Sr O", "tags": "10001100010110110101101110011001111100011100111000100111100001000000010011211212221112221112221121211221212112211211211221221222211222112112221111111111111111111", "positions_angstrom": [[2.81, 3.737, 11.905], [8.499, 0.38, 6.386], [6.005, 5.307, 7.978], [9.253, 5.872, 6.921], [7.461, 1.491, 12.413], [6.846, 3.963, 9.954], [2.183, 1.842, 8.167], [8.112, 10.235, 7.829], [0.698, 2.908, 6.246], [5.638, 7.673, 11.558], [9.8, 2.844, 7.093], [9.955, 7.041, 17.438], [1.004, 1.73, 9.238], [5.594, 0.103, 7.36], [0.163, 3.627, 12.693], [9.704, 0.396, 11.878], [1.512, 9.627, 7.835], [6.878, 8.345, 10.76], [10.091, 1.973, 8.43], [9.413, 6.85, 9.775], [4.286, 3.945, 9.762], [7.318, 10.379, 5.374], [6.781, 1.038, 9.585], [4.404, 3.809, 11.426], [5.443, 0.831, 14.068], [7.854, 5.862, 6.089], [1.434, 7.113, 6.072], [1.399, 9.285, 12.068], [2.604, 8.201, 9.826], [1.994, 0.681, 5.806], [9.397, 4.352, 7.46], [1.427, 8.017, 11.023], [0.789, 0.214, 11.667], [1.382, 2.96, 12.01], [0.026, 8.016, 10.169], [8.059, 7.234, 10.579], [5.011, 2.874, 6.171], [5.503, 6.865, 5.871], [4.252, 7.87, 5.879], [6.404, 8.939, 9.341], [1.692, 6.692, 11.825], [1.014, 0.373, 10.069], [9.069, 6.907, 8.184], [4.816, 9.271, 5.163], [10.001, 5.449, 10.234], [4.894, 5.22, 11.963], [8.251, 0.095, 12.597], [2.5, 8.381, 8.227], [2.096, 2.129, 6.562], [8.59, 2.023, 6.364], [5.606, 6.484, 12.687], [5.71, 4.23, 5.59], [5.738, 3.947, 8.854], [9.82, 7.572, 15.869], [8.434, -0.237, 14.126], [6.144, 2.036, 13.29], [1.051, 2.911, 10.338], [1.685, 7.072, 7.691], [0.053, 6.23, 5.953], [9.991, 10.393, 6.08], [1.025, 9.971, 6.305], [5.125, 2.559, 12.088], [6.66, 10.376, 8.541], [6.28, 5.552, 6.377], [3.852, 8.416, 7.345], [5.303, 1.534, 5.289], [3.381, 3.003, 6.137], [5.571, 2.79, 7.716], [1.128, 8.597, 5.477], [1.606, 1.38, 12.453], [5.718, 0.02, 5.736], [2.946, 6.941, 5.386], [9.145, 1.748, 17.514], [7.738, 8.521, 17.943], [6.12, 8.416, 21.548], [2.835, 2.027, 17.686], [0.875, 7.078, 19.499], [6.117, 3.17, 21.55], [10.277, 6.57, 14.736], [7.87, 2.844, 23.36], [7.869, 8.095, 23.361], [4.367, 4.284, 21.843], [0.919, 2.181, 15.933], [0.844, 9.822, 19.732], [9.547, 0.63, 19.281], [9.618, 8.418, 21.545], [0.876, 0.401, 23.308], [7.868, 9.533, 21.835], [0.975, 3.179, 17.68], [2.644, 0.724, 19.265], [7.851, 3.184, 18.225], [9.621, 0.443, 21.354], [4.37, 0.401, 23.307], [2.616, 3.171, 21.55], [4.408, 3.5, 15.956], [9.598, 9.682, 17.835], [4.37, 9.532, 21.836], [4.375, 9.801, 19.582], [0.867, 2.842, 23.368], [6.04, 7.308, 17.484], [4.075, 9.021, 15.842], [6.119, 5.694, 21.358], [2.618, 6.948, 22.94], [7.937, 7.018, 19.248], [2.618, 1.695, 22.935], [4.409, 3.286, 17.993], [9.619, 1.697, 22.936], [0.777, 1.79, 19.144], [0.95, 8.547, 18.096], [0.864, 8.095, 23.362], [0.868, 4.282, 21.843], [9.719, 5.77, 19.198], [2.499, -0.612, 17.77], [2.621, 0.448, 21.348], [7.818, 9.767, 19.666], [2.6, 5.922, 19.196], [4.364, 2.842, 23.364], [6.087, 6.001, 19.2], [4.306, 8.589, 17.788], [9.622, 3.167, 21.549], [7.862, 0.405, 23.305], [0.865, 4.54, 19.686], [0.875, 5.654, 23.312], [0.867, 9.534, 21.835], [6.185, 9.832, 17.632], [2.623, 5.698, 21.356], [2.617, 8.422, 21.553], [9.618, 5.693, 21.358], [7.87, 5.653, 23.314], [6.295, 4.622, 17.696], [6.083, 0.669, 19.244], [6.117, 0.444, 21.349], [4.37, 8.091, 23.361], [6.12, 6.945, 22.94], [8.302, 8.189, 15.923], [7.857, 1.826, 19.689], [9.619, 6.95, 22.937], [4.412, 4.585, 19.624], [4.34, 7.077, 19.336], [6.117, 1.696, 22.933], [7.87, 4.283, 21.84], [4.369, 5.651, 23.318], [2.525, 4.544, 17.718], [4.406, 1.83, 19.556], [1.933, 5.266, 9.914], [6.157, 2.096, 17.745], [5.924, 4.979, 15.336], [3.442, 1.173, 15.484], [9.625, 4.302, 17.742], [8.418, 2.481, 10.405], [7.489, 9.418, 11.818], [2.566, 7.31, 17.527], [7.056, 6.157, 13.29], [7.909, 4.555, 19.729], [9.92, 0.517, 15.76], [9.39, 5.634, 12.763], [2.45, 7.381, 14.875], [4.71, 6.846, 13.993], [0.511, 8.762, 15.891], [6.176, 9.043, 14.73], [6.73, 3.264, 14.134]]}, "run_times": ["melt and quench of 2 cells with the learned potential PET-MAD, 64 runs (161 atoms): 2,054 to 5,359 s each on 4 vCPUs (AMD EPYC, Intel Xeon).", "r²SCAN relaxation, 128 runs (161 atoms): 134 to 1,491 s each on 16 vCPUs (AMD EPYC, Intel Xeon).", "HSE06 single point, 4 runs (161 atoms): 350 to 534 s each on 16 vCPUs (AMD EPYC)."]}